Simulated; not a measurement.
{"formula": "Fe3F8·2H2O", "space_group": "P-1", "property": "electric field gradients and quadrupole couplings", "method": {"name": "r²SCAN+U (U = 2.5 eV on Fe)", "program": "dft", "known_error": "In our tests on 74 crystals, none a known magnet or with a U, 83 quadrupole couplings lay typically 10% from the measured ones, but small ones can be far off, and in four salts with nearly degenerate d orbitals Fe's Mössbauer splittings were mostly 1.6 to 3 times too large."}, "notes": ["The gradients are for atoms at rest. Vzz is the tensor's principal value of largest size. A coupling is the size of eQVzz/h, for the isotope's tabulated quadrupole moment Q (Stone, IAEA, INDC(NDS)-0833, 2021). A site's number counts its element's sites in the structure's order.", "The gradients are those of the magnetic state, whose order, uneven filling of the orbitals or slight distortion can give a site a gradient or an asymmetry that the structure's symmetry forbids. Where it makes a site's atoms differ, the largest is given. An NQR line leaves out the hyperfine field of that order, which would split it.", "Our tests had no ²H. Where water or a CH₃, NH₃ or NH₄ group turns, a measured coupling is an average, and can be far smaller.", "The remaining notes are on the crystal's structure and ground state.", "The crystal's structure is within 0.1 Å of space group C2/m.", "In our tests on five chlorides and bromides, the gap in r²SCAN with a U was up to 1.5 eV too narrow. We have tested no fluoride, whose gap may be several eV too narrow.", "r²SCAN+U can choose the wrong magnetic order, or give one to a crystal that really has none.", "With a U, an order of the d orbitals can distort a crystal far more than it really does."], "caution": "The crystal's structure or ground state is in some doubt; see the notes after the results.", "values": {"sites": {"Fe1": {"Vzz_1e21_V_per_m2": -1.49, "asymmetry": 0.31}, "Fe2": {"Vzz_1e21_V_per_m2": -1.98, "asymmetry": 0.52}, "Fe3": {"Vzz_1e21_V_per_m2": 22.3, "asymmetry": 0.22}, "O": {"Vzz_1e21_V_per_m2": -15.2, "asymmetry": 0.65, "Vzz_axis": "at 86° to the line to its nearest atom, an H", "isotope": "17O", "quadrupole_coupling_size_MHz": 9.43, "highest_NQR_line_MHz": 2.64}, "H1": {"Vzz_1e21_V_per_m2": 3.83, "asymmetry": 0.13, "isotope": "2H", "quadrupole_coupling_size_MHz": 0.265, "highest_NQR_line_MHz": 0.207}, "H2": {"Vzz_1e21_V_per_m2": 3.75, "asymmetry": 0.14, "isotope": "2H", "quadrupole_coupling_size_MHz": 0.259, "highest_NQR_line_MHz": 0.203}, "F1": {"Vzz_1e21_V_per_m2": 8.46, "asymmetry": 0.59}, "F2": {"Vzz_1e21_V_per_m2": 11.0, "asymmetry": 0.15}, "F3": {"Vzz_1e21_V_per_m2": 11.7, "asymmetry": 0.07}, "F4": {"Vzz_1e21_V_per_m2": 7.75, "asymmetry": 0.65}}}, "structure": {"cell": {"a": 5.297, "b": 5.3, "c": 7.389, "alpha": 71.39, "beta": 71.06, "gamma": 89.12}, "sites": [["Fe", "1a", 0, 0, 0], ["Fe", "1e", 0.5, 0.5, 0], ["Fe", "1f", 0.5, 0, 0.5], ["O", "2i", 0.2507, 0.7531, 0.4428], ["H", "2i", 0.1084, 0.8192, 0.3895], ["H", "2i", 0.3149, 0.6068, 0.3929], ["F", "2i", 0.1636, 0.0643, 0.7126], ["F", "2i", 0.1728, 0.6738, 0.0612], ["F", "2i", 0.3035, 0.1938, 0.0023], ["F", "2i", 0.4347, 0.3437, 0.2873]], "relaxed_in": "r²SCAN+U (U = 2.5 eV on Fe)", "starting_structure": "a measured one from the Crystallography Open Database"}, "ground_state": {"method": "r²SCAN+U", "program": "dft", "energy_above_hull_meV_per_atom": 0, "magnetic_order": "ferrimagnetic", "kind_of_order_is_decided_in_this_method": false}, "notes_on_the_results": {"notes": ["By Löwdin's projections, O's p orbital along the axis of Vzz holds 1.96 electrons, and the two across it 1.58 each on average. These counts move charge from anions to cations, so they compare only between sites with like neighbours, and to about 0.03 electron. In our tests such counts followed large changes of a gradient, but not always those of about 10%.", "The remaining notes are on the crystal's structure and ground state.", "The crystal's relaxation began in space group C2/m with 17 atoms in the primitive cell, and didn't keep that symmetry.", "The magnetic order is undecided, since the lowest states are too close to rank with confidence.", "The electrons with a U may settle in several states, and this is the lowest that a search found in this cell."]}, "run_times": {"this_property": ["r²SCAN+U single point with electric field gradients (17 atoms, 240 k-points, spin-polarised): 39 s on 16 vCPUs (AMD EPYC).", "r²SCAN+U single point (17 atoms, 240 k-points, spin-polarised): 47 s on 16 vCPUs (AMD EPYC).", "Together these used 23 vCPU-minutes."]}}